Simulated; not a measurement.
{"formula": "Ba2ZnBi2", "space_group": "Ibam", "property": "surface energy and band edges", "of": {"face": "(1 3 0)", "termination": "Ba, with Bi at 0.61 Å and BaBi at 2.31 Å beneath it as cut"}, "method": {"name": "r²SCAN+rVV10 on a slab, with HSE06 for the band edges that are marked so", "program": "dft", "known_error": "In our tests on ten faces, ionisation energies were on average 0.4 eV off in HSE06 and 0.8 in r²SCAN, and up to 1.1 and 1.7 too low (MgO), and seven faces' affinities 0.3 and 0.4 eV off on average, and up to 0.9 and 1.2; the surface energy is untested."}, "notes": ["The cut isn't flat, but goes round some atoms.", "The cut breaks 10.8 Ba–Bi (3.62 to 3.65 Å) bonds per nm², for the two new faces together.", "The slab is bare and stoichiometric. A learned potential (PET-OMat) chose its cut and starting positions, from which r²SCAN+rVV10 relaxed it, with its middle held. A reconstruction may have been missed.", "The remaining notes are on the crystal's structure and ground state.", "Without spin–orbit coupling, the gap in r²SCAN+rVV10 of a compound of Pb, Bi or Po can be far wider than the real one, as it is in PbTe and Bi₂Te₃.", "With spin–orbit coupling a gap in r²SCAN+rVV10 is usually too narrow, so it needn't be nearer the real one than the gap without."], "caution": "Some of these results are doubtful; see the notes after them.", "structure": {"cell": {"a": 7.299, "b": 14.372, "c": 7.096}, "sites": [["Ba", "8j", 0.207, 0.3647, 0], ["Zn", "4a", 0, 0, 0.25], ["Bi", "8j", 0.2088, 0.1129, 0]], "relaxed_in": "r²SCAN+rVV10", "starting_structure": "a measured one from the Crystallography Open Database", "slab": {"atoms": 50, "thickness_A": 20.0, "surface_cell": {"a": 7.1, "b": 13.57, "gamma": 74.8}}}, "values": {"surface_energy_J_per_m2": 0.54, "ionisation_energy_eV": 2.74, "electron_affinity_eV": 2.39, "ionisation_energy_hse06_eV": 2.79, "electron_affinity_hse06_eV": 2.24, "gap_at_face_eV": 0.36, "tensile_surface_stress_averaged_over_directions_N_per_m": 0.3, "outer_atoms_move_out_from_slab_middle_A": {"Ba": -0.17}}, "ground_state": {"method": "r²SCAN+rVV10", "program": "dft", "energy_above_hull_meV_per_atom": 0, "magnetic_order": "none"}, "notes_on_the_results": {"notes": ["The values leave out spin–orbit coupling, which takes the crystal's gap from 0.36 to 0.00 eV, and can move both band edges. If it inverts the bands, the real face may have states that cross the gap.", "The remaining notes are on the crystal's structure and ground state.", "Spin–orbit coupling takes the ground state's density of states at the Fermi level from 0.00 to 0.07 per eV per atom."]}, "run_times": {"this_property": ["The learned potential PET-OMat, first guess at the structure, which DFT may not use (10 atoms): 9 s on 4 vCPUs (AMD EPYC).", "The learned potential PET-OMat, screening and relaxations of candidate slabs, 3 runs (at most 128 atoms): from 26 s (1 face) to 3.0 min (14 faces) on 16 vCPUs (AMD EPYC), summing to 4.0 min.", "r²SCAN+rVV10 relaxation in a fixed cell, 6 runs (cell with vacuum): from 21 s (20 atoms, 16 k-points, 4 steps) to 49 s (50 atoms, 8 k-points, 4 steps) on 16 vCPUs (AMD EPYC), summing to 3.2 min.", "r²SCAN+rVV10 single point, 6 runs: from 23 s (10 atoms, 96 k-points) to 44 s (20 atoms, 16 k-points, cell with vacuum) on 4 vCPUs (AMD EPYC), summing to 2.9 min.", "r²SCAN+rVV10 single point, 6 runs (cell with vacuum): from 14 s (30 atoms, 16 k-points) to 53 s (50 atoms, 16 k-points) on 16 vCPUs (AMD EPYC), summing to 2.7 min.", "r²SCAN+rVV10 single point with band energies, 3 runs (16 k-points, cell with vacuum): from 38 s (30 atoms, bands at 16 k-points) to 1.9 min (50 atoms, bands at 15 k-points) on 16 vCPUs (AMD EPYC), summing to 3.3 min.", "r²SCAN+rVV10 single point with band energies, 2 runs (10 atoms, 48 k-points, bands at 1 k-point): 10 to 11 s each on 4 vCPUs (AMD EPYC).", "HSE06 single point with band energies (10 atoms, 48 k-points, bands at 2 k-points): 24 s on 16 vCPUs (AMD EPYC).", "HSE06 single point, 3 runs (9 k-points, cell with vacuum): from 51 s (20 atoms) to 3.1 min (30 atoms) on 16 vCPUs (AMD EPYC), summing to 4.8 min.", "Together these used 5.2 vCPU-hours.", "These runs were for 3 cuts of its faces together."]}}